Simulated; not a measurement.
{"formula": "MgZn4S5", "space_group": "P3m1", "property": "lattice thermal conductivity", "of": {"temperature_K": 300}, "method": {"name": "the phonons' Boltzmann equation with three-phonon, four-phonon and isotope scattering, and wave-like tunnelling between branches, on forces from r²SCAN", "program": "The DFT code, phono3py 4.13 and FourPhonon 1.3, with our own scripts for the force constants", "known_error": "In our test of r²SCAN near 300 K on 44 crystals that are bonded in three dimensions, it lay typically 13% above single crystals' measured values and 50% above polycrystals', and one in ten was off by a factor of 2."}, "notes": ["Mg and Zn are ordered here on sites with like surroundings, over which a real sample may mix them at random. The conductivity is the ordered model's. Scattering by disorder is left out, so the disordered alloy's may be several times lower, above all where it mixes unlike masses.", "The conductivity is a mean over directions, for the perfect lattice as it is at 0 K, whether or not that survives to this temperature.", "The force constants were fitted to the forces in 70 randomly displaced supercells, with Born charges found by perturbation theory with r²SCAN.", "The strongest bonds set the cubic forces' share, which says little of a loosely held atom.", "The carriers' medians are weighted by the heat that each mode carries, and that of the free path needn't be the product of the other two. These medians follow whichever modes still carry the heat, so more scattering can raise them.", "Branches are counted from the lowest at each wavevector.", "The phonons' mesh has 363 wavevectors, and a listed mode's share of the heat is that of all its equivalent wavevectors together. The modes nearest Γ also stand for the longer waves that the mesh misses, so their shares, and those of the lowest frequencies, depend on the mesh.", "Tunnelling between branches is in the conductivity, and is left out of the shares of the heat and of the medians.", "The grains' walls are taken to scatter every phonon. The values by axis within one grain have the bulk crystal's tunnelling.", "This cell is nearly made up of copies of a smaller one, whose branches it folds together, so tunnelling's share isn't settled. In our test, on structures that a learned potential relaxed and with its forces, practically pure MgO, Si and AlN in cells of 16 to 64 atoms got 11 to 25% less conductivity than in their own cells, and up to 22% of it counted as tunnelling, against under 1%.", "An element's sites are numbered in the order in which the structure lists them.", "Wavevectors q are in the reciprocal axes of the conventional cell.", "The remaining notes are on the crystal's structure and ground state.", "The gap in r²SCAN is typically 20 to 30% too narrow, by our tests."], "caution": "Some of these results are doubtful; see the notes after them.", "structure": {"cell": {"a": 3.844, "c": 31.549}, "sites": [["Mg", "1a", 0, 0, 0], ["Mg", "1a", 0, 0, 0.2048], ["Zn", "1a", 0, 0, 0.4055], ["Zn", "1a", 0, 0, 0.6023], ["Zn", "1a", 0, 0, 0.7991], ["Zn", "1b", "1/3", "2/3", 0.1022], ["Zn", "1b", "1/3", "2/3", 0.3071], ["Zn", "1b", "1/3", "2/3", 0.5039], ["Zn", "1b", "1/3", "2/3", 0.7007], ["Zn", "1b", "1/3", "2/3", 0.8974], ["S", "1a", 0, 0, 0.1269], ["S", "1a", 0, 0, 0.3313], ["S", "1a", 0, 0, 0.5281], ["S", "1a", 0, 0, 0.725], ["S", "1a", 0, 0, 0.9221], ["S", "1b", "1/3", "2/3", 0.0283], ["S", "1b", "1/3", "2/3", 0.2331], ["S", "1b", "1/3", "2/3", 0.4297], ["S", "1b", "1/3", "2/3", 0.6266], ["S", "1b", "1/3", "2/3", 0.8233]], "relaxed_in": "r²SCAN", "starting_structure": "a calculated one from the Alexandria database"}, "values": {"conductivity_W_per_m_K": 20, "conductivity_by_axis_W_per_m_K": {"a": 23, "b": 23, "c": 13}, "isotopically_pure_conductivity_W_per_m_K": 21, "conductivity_in_100_nm_grains_W_per_m_K": 7.3, "conductivity_by_axis_within_one_100_nm_grain_W_per_m_K": {"a": 9.1, "b": 9.1, "c": 3.7}, "frequency_below_which_heat_is_carried_in_100_nm_grains_cm-1": {"50%": 73, "90%": 145}, "percent_of_heat_by_the_lowest_three_branches_in_100_nm_grains": 25, "lattice_thermal_diffusivity_mm2_per_s": 11, "isochoric_heat_capacity_MJ_per_m3_K": 1.84, "heat_carriers": {"median_free_path_nm": 250, "median_speed_km_per_s": 2.6, "median_lifetime_ps": 83, "percent_of_heat_capacity_that_carries_half_the_heat": 0.79}, "frequency_below_which_heat_is_carried_cm-1": {"50%": 52, "90%": 113}, "percent_of_heat_by_frequency_cm-1": {"0 to 40": 30, "40 to 60": 32, "60 to 80": 19, "80 to 100": 7, "100 to 120": 3, "120 to 140": 4, "over 140": 5}, "percent_of_heat_by_branch": {"1": 17, "2": 16, "3": 8, "4": 7, "5": 6, "6": 3, "7 to 60": 43}, "modes_that_carry_the_most_heat": [{"branch": 7, "at": "q = (1/11, 0, 0)", "equivalent_wavevectors": 6, "frequency_cm-1": 51, "speed_km_per_s": 5.2, "lifetime_ps": 100, "percent_of_heat": 5.5}, {"branch": 1, "at": "q = (1/11, 0, 0)", "equivalent_wavevectors": 6, "frequency_cm-1": 25, "speed_km_per_s": 2.7, "lifetime_ps": 210, "percent_of_heat": 3.2}, {"branch": 8, "at": "q = (0, 1/11, 1/3)", "equivalent_wavevectors": 6, "frequency_cm-1": 54, "speed_km_per_s": 4.6, "lifetime_ps": 84, "percent_of_heat": 3.2}, {"branch": 8, "at": "q = (1/11, 0, 1/3)", "equivalent_wavevectors": 6, "frequency_cm-1": 54, "speed_km_per_s": 4.7, "lifetime_ps": 80, "percent_of_heat": 3.1}, {"branch": 1, "at": "q = (1/11, 0, 1/3)", "equivalent_wavevectors": 6, "frequency_cm-1": 27, "speed_km_per_s": 2.8, "lifetime_ps": 220, "percent_of_heat": 3.0}, {"branch": 2, "at": "q = (1/11, 0, 0)", "equivalent_wavevectors": 6, "frequency_cm-1": 26, "speed_km_per_s": 2.6, "lifetime_ps": 210, "percent_of_heat": 3.0}, {"branch": 1, "at": "q = (0, 1/11, 1/3)", "equivalent_wavevectors": 6, "frequency_cm-1": 26, "speed_km_per_s": 2.7, "lifetime_ps": 200, "percent_of_heat": 2.6}, {"branch": 2, "at": "q = (1/11, 0, 1/3)", "equivalent_wavevectors": 6, "frequency_cm-1": 27, "speed_km_per_s": 2.6, "lifetime_ps": 220, "percent_of_heat": 2.6}], "heat_capacity_weighted_anharmonic_linewidth_percent_of_frequency": 1.7, "cubic_forces_at_classical_thermal_displacements_percent_of_harmonic": 21, "four_phonon_percent_of_heat_carrying_phonons_scattering": 12, "tunnelling_percent_of_conductivity": null}, "ground_state": {"method": "r²SCAN", "program": "dft", "energy_above_hull_meV_per_atom": 18, "magnetic_order": "none"}, "notes_on_the_results": {"notes": ["The conductivity would be 14% higher without four-phonon scattering, and 2% lower in the relaxation-time approximation.", "Our own correction for the longest sound waves, which phono3py's mesh samples poorly, gives 11% of the conductivity.", "Tunnelling isn't calculated again for the mean values without four-phonon scattering, with one isotope of each element and in grains, but is held at 0.24 W/(m K).", "By the fitted force constants, the lowest optical mode at Γ is 26 cm⁻¹, moving the atoms mostly perpendicular to c, with 63% of its kinetic energy on Zn (15% on Zn5 and 14% on Zn8) and 34% on S; and the lowest mode of the waves that double the cell, at A, is 12 cm⁻¹, moving the atoms mostly perpendicular to c, with 65% of its kinetic energy on Zn (12% on Zn2 and 12% on Zn6) and 33% on S. Under 40 cm⁻¹ the fit can be off by tens of cm⁻¹, and can hide a weak instability.", "In its harmonic spectrum, by frozen waves, a mode at Γ or on the zone's boundary is too soft, beside the calculation's noise, to be sure of its frequency or that it's real."]}, "run_times": {"this_property": ["Drawing of randomly displaced supercells: 2 s on 4 vCPUs (Intel Xeon).", "r²SCAN single point, 32 runs: from 13 s (60 atoms, 9 k-points) to 59 s (80 atoms, 9 k-points) on 16 vCPUs, summing to 14 min.", "r²SCAN single point, 33 runs: from 29 s (60 atoms, 9 k-points) to 4.4 min (100 atoms, 5 k-points) on 4 vCPUs, summing to 43 min.", "r²SCAN single point, 9 runs: from 3 s (60 atoms, 16 k-points) to 4 s (100 atoms, 6 k-points) on one H100 GPU, summing to 29 s.", "r²SCAN DFPT permittivity and Born charges with their ground state (20 atoms, 49 k-points, further k-points of its own for the field's response): 2.1 min on 16 vCPUs (Intel Xeon).", "phono3py and FourPhonon, phonon Boltzmann transport with three-phonon scattering and randomly sampled four-phonon processes, after a fit of force constants to given forces (20 atoms, 363 three-phonon q-points): 6.0 min on 16 vCPUs (Intel Xeon).", "Together these used 8.9 vCPU-hours and 29 s of an H100."]}}